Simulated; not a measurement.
{"formula": "Pd15Cu4Au", "space_group": "P4/mmm", "property": "orbital make-up of the electronic states", "method": {"name": "r²SCAN, with Löwdin's projections of the states", "program": "our DFT code", "known_error": "In our tests on 61 crystals, our DFT code and VASP agreed within 0.05 eV on a centre and 1 point on a share nine times in ten, but another choice of orbitals often changes a share by 10 to 60% of itself, and typically moves a centre by 0.1 eV, or by 0.3 for an early metal's d and 0.7 for a metal's p."}, "notes": ["Our DFT code projects the states on free atoms' orbitals, made orthogonal by Löwdin's method, and our own script averages over energy, so counts and shares are approximate.", "A shell's centre is the mean energy of the middle 80% of its filled states, over all its element's atoms, and its marks are the means around their 10% and 90% points. Its count includes its share of the bonds, so a formally empty shell has one too.", "Energies are from the Fermi level, and states are counted down to −12 eV. A shell may have gaps between its marks, so its centre is a mean and needn't be a level. Weight in a distant band can pull a mark far out, and the centre too.", "Densities of states are of both spins, and are converged to about 5%, except beside narrow peaks and in dips. Those at the Fermi level are averaged over about 0.1 eV, so beside a steep edge they take in its tail.", "The rest of the states lies in shells that aren't named, such as most elements' outer s, or in no orbital, as between the atoms. Most metals' empty p shells aren't projected on, so their neighbours' counts and shares take in part of that weight.", "These states are calculated without spin–orbit coupling, which would split Au 5d."], "values": {"filled_shells": {"Pd 4d": {"electrons_per_atom": 9.3, "centre_eV": -2.59, "lower_mark_eV": -4.7, "upper_mark_eV": -0.6}, "Cu 3d": {"electrons_per_atom": 9.8, "centre_eV": -2.02, "lower_mark_eV": -3.7, "upper_mark_eV": -0.7}, "Au 5d": {"electrons_per_atom": 9.7, "centre_eV": -4.11, "lower_mark_eV": -5.5, "upper_mark_eV": -1.3}}, "states_at_the_fermi_level_per_eV_per_atom": 1.09, "mean_states_per_eV_per_atom_in_ranges_from_the_fermi_level": {"−1.5 to 0 eV": 1.85, "−0.3 to 0 eV": 1.03, "0 to 0.3 eV": 0.84, "0 to 1.5 eV": 0.39}, "shares_at_the_fermi_level_percent": {"Pd 4d": 88, "Cu 3d": 3, "Au 5d": 1, "the rest": 8}, "states_at_the_fermi_level_per_eV_per_atom_of_its_element": {"Pd 4d": 1.28, "Cu 3d": 0.15, "Au 5d": 0.22}}, "structure": {"cell": {"a": 3.871, "c": 19.24}, "sites": [["Pd", "1a", 0, 0, 0], ["Pd", "2e", 0, 0.5, 0.5], ["Pd", "2g", 0, 0, 0.2053], ["Pd", "2g", 0, 0, 0.4015], ["Pd", "4i", 0, 0.5, 0.1068], ["Pd", "4i", 0, 0.5, 0.3033], ["Cu", "2h", 0.5, 0.5, 0.2048], ["Cu", "2h", 0.5, 0.5, 0.4017], ["Au", "1c", 0.5, 0.5, 0]], "relaxed_in": "r²SCAN", "starting_structure": "a calculated one from the Alexandria database"}, "ground_state": {"method": "r²SCAN", "program": "our DFT code", "energy_above_hull_meV_per_atom": 1, "magnetic_order": "none"}, "notes_on_the_results": {"notes": ["Within 1.5 eV of the Fermi level the density of states, per eV and atom and averaged over about 0.1 eV, is highest (2.93) at −0.65 eV. Within 1.5 eV of the Fermi level it is lowest (0.23) at +0.90 eV."]}, "run_times": {"this_property": ["Our DFT code, r²SCAN single point with density of states (20 atoms, 243 k-points, 1,156-point k-mesh for the density of states): 76 s on 16 vCPUs (Intel Xeon)."]}}